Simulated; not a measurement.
{"series": "dissociative adsorption, as the crystal changes (reaction: SiH₂Cl₂(g) → SiH₂Cl* + Cl*; face: (0001)-2×2 with metal adatoms; cover of the other sites: none; site: an adatom and the nearest rest atom)", "what_changes": "the crystal", "about": "These values are gathered from the members' own records, and the series may have further members that aren't given here. A pair of members is compared in the methods that have both. The methods disagree on it if two put it in opposite orders, each by more than any stated margin, and it's otherwise too close to tell if one is within that margin. Signs are counted likewise. A percentage is null where the mean size is within the margin. Agreement between methods doesn't show that they're right.", "quantities": [{"quantity": "the barrier from the lowest earlier minimum on the surface to the saddle, in eV"}, {"quantity": "the largest rise on the whole way from the reactants to the products, any desorption included, in eV"}, {"quantity": "the saddle's energy from the gas, in eV"}, {"quantity": "the adsorption energy, in eV", "methods_and_checks": ["Plane-wave PAW DFT on slabs in the DFT code, with no zero-point terms. A learned potential proposed the structures, r²SCAN+rVV10 converged them, and any other method is a single point on those. This sort of step missed our check against measurements. Against 3 measured activation energies of hydrides' and HCl's sticking on Si(001) and Ge(001), with zero-point terms added and the lowest of our mechanisms for each, r²SCAN+rVV10 was off by 0.33 eV on average (98% of their mean size), and too low in each. On the same structures the error was 0.26 eV (77%) in HSE06-D3(BJ), 0.21 eV (62%) in rev-vdW-DF2, 0.19 eV (57%) in RPBE. An apparent activation energy of sticking is only a rough measure of the saddle's energy from the gas. RPBE has no dispersion term, so can put a state that dispersion binds, as it does a large adsorbed molecule, far too high. The methods' agreement is therefore also counted without it."], "members": [{"member": "GaN, at an adatom and the nearest rest atom (bare Ga and bare Ga)", "note": "Its own record lists a doubt. In its lowest product a bond of the surface's own has opened. In its lowest product a fragment is also bonded to a further atom of the surface, and other members may have missed such a form.", "r²SCAN+rVV10": -0.66, "HSE06-D3(BJ)": -0.84, "rev-vdW-DF2": -0.52, "RPBE": 0.34}, {"member": "InN, at an adatom and the nearest rest atom (bare In and bare In)", "note": "Its own record lists a doubt. One of its states has partly filled levels, and so no true spin state.", "r²SCAN+rVV10": -0.59, "HSE06-D3(BJ)": -0.78, "rev-vdW-DF2": -0.46, "RPBE": 0.25}], "agreement": {"margin": 0.03, "all methods but RPBE": {"on_each_member's_sign": {"agree": 2, "disagree": 0}, "on_each_pair's_order": {"agree": 1, "disagree": 0}}, "all methods": {"on_each_member's_sign": {"agree": 0, "disagree": 2}, "on_each_pair's_order": {"agree": 0, "disagree": 1}}, "HSE06-D3(BJ) against r²SCAN+rVV10": {"on_each_member's_sign": {"agree": 2, "disagree": 0}, "on_each_pair's_order": {"agree": 1, "disagree": 0}, "mean_difference": -0.185, "mean_absolute_difference_as_percent_of_the_mean_size": 29.6, "mean_absolute_difference_in_changes_between_members_as_percent_of_their_mean_size": 14.3}, "rev-vdW-DF2 against r²SCAN+rVV10": {"on_each_member's_sign": {"agree": 2, "disagree": 0}, "on_each_pair's_order": {"agree": 1, "disagree": 0}, "mean_difference": 0.135, "mean_absolute_difference_as_percent_of_the_mean_size": 21.6, "mean_absolute_difference_in_changes_between_members_as_percent_of_their_mean_size": 14.3}, "RPBE against r²SCAN+rVV10": {"on_each_member's_sign": {"agree": 0, "disagree": 2}, "on_each_pair's_order": {"agree": 0, "disagree": 1}, "mean_difference": 0.92, "mean_absolute_difference_as_percent_of_the_mean_size": 147.2, "mean_absolute_difference_in_changes_between_members_as_percent_of_their_mean_size": 228.6}}}, {"quantity": "the reaction energy, in eV", "methods_and_checks": ["Plane-wave PAW DFT on slabs in the DFT code, with no zero-point terms. A learned potential proposed the structures, r²SCAN+rVV10 converged them, and any other method is a single point on those. This sort of step missed our check against measurements. Against 3 measured activation energies of hydrides' and HCl's sticking on Si(001) and Ge(001), with zero-point terms added and the lowest of our mechanisms for each, r²SCAN+rVV10 was off by 0.33 eV on average (98% of their mean size), and too low in each. On the same structures the error was 0.26 eV (77%) in HSE06-D3(BJ), 0.21 eV (62%) in rev-vdW-DF2, 0.19 eV (57%) in RPBE. An apparent activation energy of sticking is only a rough measure of the saddle's energy from the gas. RPBE has no dispersion term, so can put a state that dispersion binds, as it does a large adsorbed molecule, far too high. The methods' agreement is therefore also counted without it."], "members": [{"member": "GaN, at an adatom and the nearest rest atom (bare Ga and bare Ga)", "note": "Its own record lists a doubt. In its lowest product a bond of the surface's own has opened. In its lowest product a fragment is also bonded to a further atom of the surface, and other members may have missed such a form.", "r²SCAN+rVV10": -2.2, "HSE06-D3(BJ)": -2.47, "rev-vdW-DF2": -1.97, "RPBE": -0.77}, {"member": "InN, at an adatom and the nearest rest atom (bare In and bare In)", "note": "Its own record lists a doubt. One of its states has partly filled levels, and so no true spin state.", "r²SCAN+rVV10": -1.84, "HSE06-D3(BJ)": -2.12, "rev-vdW-DF2": -1.58, "RPBE": -0.65}], "agreement": {"margin": 0.03, "all methods but RPBE": {"on_each_member's_sign": {"agree": 2, "disagree": 0}, "on_each_pair's_order": {"agree": 1, "disagree": 0}}, "all methods": {"on_each_member's_sign": {"agree": 2, "disagree": 0}, "on_each_pair's_order": {"agree": 1, "disagree": 0}}, "HSE06-D3(BJ) against r²SCAN+rVV10": {"on_each_member's_sign": {"agree": 2, "disagree": 0}, "on_each_pair's_order": {"agree": 1, "disagree": 0}, "mean_difference": -0.275, "mean_absolute_difference_as_percent_of_the_mean_size": 13.6, "mean_absolute_difference_in_changes_between_members_as_percent_of_their_mean_size": 2.8}, "rev-vdW-DF2 against r²SCAN+rVV10": {"on_each_member's_sign": {"agree": 2, "disagree": 0}, "on_each_pair's_order": {"agree": 1, "disagree": 0}, "mean_difference": 0.245, "mean_absolute_difference_as_percent_of_the_mean_size": 12.1, "mean_absolute_difference_in_changes_between_members_as_percent_of_their_mean_size": 8.3}, "RPBE against r²SCAN+rVV10": {"on_each_member's_sign": {"agree": 2, "disagree": 0}, "on_each_pair's_order": {"agree": 1, "disagree": 0}, "mean_difference": 1.31, "mean_absolute_difference_as_percent_of_the_mean_size": 64.9, "mean_absolute_difference_in_changes_between_members_as_percent_of_their_mean_size": 66.7}}}]}